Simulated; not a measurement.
{"formula": "K5CuSb2", "space_group": "R-3m", "property": "band gap under pressure", "method": {"name": "r²SCAN+rVV10, from cells of slightly less and more volume with the shape and atoms relaxed, at 0 K", "program": "dft", "known_error": "In our tests of r²SCAN on nine mostly stiff crystals without moments, the gap's dE/d ln V was on average 1.0 eV from the measured one and its dE/dP 7 meV per GPa, though a soft crystal's error per GPa can be many times that."}, "notes": ["The slopes leave out spin–orbit coupling, which can change them.", "The remaining notes are on the crystal's structure and ground state.", "The gap in r²SCAN+rVV10 is typically 20 to 30% too narrow, by our tests.", "With spin–orbit coupling a gap in r²SCAN+rVV10 is usually too narrow, so it needn't be nearer the real one than the gap without."], "values": {"gap_slope_with_pressure_meV_per_GPa": 208, "gap_slope_with_log_volume_eV": -3.86, "least_direct_gap_slope_with_log_volume_eV": -4.14, "hydrostatic_bulk_modulus_GPa": 18.5}, "structure": {"cell": {"a": 5.892, "c": 27.878}, "sites": [["K", "3a", 0, 0, 0], ["K", "6c", 0, 0, 0.1364], ["K", "6c", 0, 0, 0.2834], ["Cu", "3b", 0, 0, 0.5], ["Sb", "6c", 0, 0, 0.4114]], "relaxed_in": "r²SCAN+rVV10", "starting_structure": "a calculated one from the Materials Project"}, "ground_state": {"method": "r²SCAN+rVV10", "program": "dft", "energy_above_hull_meV_per_atom": 4, "band_gap_eV": 1.33, "band_gap_with_spin_orbit_eV": 1.2, "magnetic_order": "none"}, "notes_on_the_results": {"notes": ["With 2% less and more volume (steps of 0.02 in ln V), and the shape and atoms relaxed, the pressure changes by +0.39 and −0.36 GPa, which is a bulk modulus of 18.5 GPa. Each 1% of volume changes a by 0.35% and c by 0.31%.", "The r²SCAN+rVV10 gap changes by +78 meV when squeezed and by −76 meV when stretched, so dE/d ln V is −3.86 eV and dE/dP is 207.9 meV per GPa.", "The least direct gap changes by +84 meV when squeezed and by −82 meV when stretched, so its dE/d ln V is −4.14 eV and its dE/dP is 223.3 meV per GPa.", "The remaining notes are on the crystal's structure and ground state.", "An estimate puts this formula's other structure higher. It rests on a stored DFT result in the DFT code's r²SCAN, shifted by a fit to the scale of the DFT code's r²SCAN+rVV10. Only the shift depends on a structure that a learned potential relaxed."]}, "run_times": {"this_property": ["r²SCAN+rVV10 relaxation in a fixed cell, 5 runs (8 atoms, 196 k-points): from 9 s to 14 s (both of those: 1 step) on 16 vCPUs (AMD EPYC), summing to 51 s.", "r²SCAN+rVV10 single point with band energies, 3 runs (8 atoms, 32 k-points): from 10 s to 11 s (both of those: bands at 26 k-points) on 4 vCPUs (AMD EPYC), summing to 31 s.", "Together these used 16 vCPU-minutes."]}}